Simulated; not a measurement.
{"formula": "La2Zr2O7", "space_group": "Fd-3m", "property": "relaxed structure and ground state", "method": {"name": "vdW-DF-cx", "program": "VASP 6.6.1", "in_general": "The crystal is relaxed with density functional theory in VASP, a plane-wave PAW code, using vdW-DF-cx, a nonlocal van der Waals functional, with spin. DFT starts from a learned potential's guess (PET-MAD or PET-OMat) where that lies near the starting structure, and from the starting structure too where the guess goes far. A few collinear magnetic orders are tried wherever a moment survives, and the relaxation keeps the starting symmetry unless such an order lowers it. All this is at 0 K, for perfectly ordered crystals, without zero-point energy, spin–orbit coupling or a Hubbard U. VASP gives the energies, forces and stresses, and our own optimiser moves the atoms and the cell, with the stress corrected for the finite cutoff."}, "structure": {"origin_choice": 2, "cell": {"a": 10.762}, "sites": [["La", "16c", 0, 0, 0], ["Zr", "16d", 0.5, 0.5, 0.5], ["O", "8a", 0.125, 0.125, 0.125], ["O", "48f", 0.4173, 0.125, 0.125]], "relaxed_in": "vdW-DF-cx", "starting_structure": "a measured one from the Crystallography Open Database", "before_relaxation": {"space_group": "Fd-3m", "origin_choice": 2, "cell": {"a": 10.786}, "sites": [["La", "16c", 0, 0, 0], ["Zr", "16d", 0.5, 0.5, 0.5], ["O", "8a", 0.125, 0.125, 0.125], ["O", "48f", 0.42, 0.125, 0.125]]}}, "values": {"volume_Å3_per_atom": 14.16, "density_g_per_cm3": 6.1, "formation_energy_eV_per_atom": -3.635, "band_gap_eV": 3.94, "least_direct_gap_eV": 3.94, "magnetic_order": "none"}, "measured": ["Measured at an unlisted temperature: a = 10.786 Å (Deiseroth and Müller-Buschbaum, Zeitschrift für anorganische und allgemeine Chemie, 1970; COD 2002248). The relaxed volume is 0.7% smaller. In the measured cell, the relaxed fractional coordinates put every atom within 0.03 Å of its measured place."], "notes_on_the_results": {"notes": ["Relaxed La₂Zr₂O₇: space group Fd-3m, 22 atoms in the primitive cell, 14.16 Å³ per atom, 6.10 g/cm³", "Neighbours: La has 8 O (2 at 2.33 and 6 at 2.62 Å, the nearest two 180° apart). Zr has 6 O at 2.10 Å [ZrO₆ octahedron, angles 82 to 98°]. O1 has 4 La at 2.33 Å. O2 has 2 Zr at 2.10 Å (130° apart) and 2 La at 2.62 Å. The shortest La–La distance is 3.80 Å, La–Zr 3.80 Å and Zr–Zr 3.80 Å.", "Formation energy: −3.635 eV per atom, from double hcp La (space group P6_3/mmc), hcp Zr (space group P6_3/mmc) and O₂ molecules.", "Magnetism: no moments survive from a start with parallel spins.", "Band gap (vdW-DF-cx): 3.94 eV, direct, at Γ."]}, "run_times": {"this_calculation": ["VASP, vdW-DF-cx single point, 2 runs (22 atoms): 91 s (16 k-points, spin-polarised, light settings) and 2.4 min (4×4×4 k-mesh) on 32 vCPUs (AMD EPYC).", "The learned potential PET-OMat, finite-difference Hessian to precondition DFT's relaxation (22 atoms): 15 s on 4 vCPUs (AMD EPYC).", "VASP, vdW-DF-cx relaxation (22 atoms, 16 k-points, 3 steps): 3.0 min on 32 vCPUs (AMD EPYC).", "VASP, vdW-DF-cx single point with band energies (22 atoms, 3×3×3 k-mesh, bands at 25 k-points): 4.4 min on 32 vCPUs (AMD EPYC).", "Together these used 6.1 vCPU-hours."]}}